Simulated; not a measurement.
{"formula": "CoRh2TeO8", "space_group": "Cmmm", "property": "Bader charges", "method": {"name": "r²SCAN+U (U = 2.3 eV on Co), with Bader's analysis of the density", "program": "our DFT code", "known_error": "In our tests on over 100 crystals, our DFT code's and VASP's mean charges of an element differed by 0.01 e in the median, and by about 0.3 e at most, in perchlorates, where our DFT code's match a calculation with all the electrons."}, "notes": ["Sites are numbered by element in the order of the structure's list, and are given only where an element's atoms differ by 0.05 e or more.", "A Bader charge is not an oxidation state: in a salt it's usually smaller, and in an alloy it also counts how the atoms share the space.", "Our own script averages the atoms' charges, and gives any maximum of the density on a bond between two like atoms of a non-metal or metalloid to those atoms.", "Electrons between the atoms, as in an electride, count as an atom's unless the density has a maximum there.", "The values leave out spin–orbit coupling.", "The remaining notes are on the crystal's structure and ground state.", "The magnetic orders were compared without spin–orbit coupling, which is strong on Rh, and can change which is lowest.", "r²SCAN+U can choose the wrong magnetic order, or give one to a crystal that really has none."], "caution": "The crystal's structure or ground state is in some doubt; see the notes after the results.", "structure": {"cell": {"a": 6.431, "b": 6.476, "c": 6.164}, "sites": [["Co", "2a", 0, 0, 0], ["Rh", "4l", 0, 0.5, 0.245], ["Te", "2d", 0, 0, 0.5], ["O", "4g", 0.3084, 0, 0], ["O", "4h", 0.3029, 0, 0.5], ["O", "8n", 0, 0.1911, 0.2572]], "relaxed_in": "r²SCAN+U (U = 2.3 eV on Co)", "starting_structure": "a calculated one from the Alexandria database"}, "values": {"mean_charges_e": {"Co": 1.62, "Rh": 1.65, "Te": 3.38, "O": -1.04}, "charges_of_unlike_sites_e": {"O1": -0.84, "O2": -1.08, "O3": -1.11}, "mean_basin_volumes_Å3": {"Co": 8.2, "Rh": 11.0, "Te": 8.9, "O": 11.2}}, "ground_state": {"method": "r²SCAN+U", "program": "our DFT code", "energy_above_hull_meV_per_atom": 55, "magnetic_order": "antiferromagnetic"}, "notes_on_the_results": {"notes": ["The remaining notes are on the crystal's structure and ground state.", "The crystal comes out as a metal with its U, which suits insulators: a U favours moments, and an order of charges or orbitals that would open a gap can be missed."]}, "run_times": {"this_property": ["Our DFT code, r²SCAN+U single point with Bader charges (24 atoms, 384 k-points, spin-polarised): 52 s on 16 vCPUs (AMD EPYC)."]}}